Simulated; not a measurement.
{"formula": "CaMg6Ga6", "space_group": "Immm", "property": "electric field gradients and quadrupole couplings", "method": {"name": "r²SCAN", "program": "dft", "known_error": "In our tests on 74 crystals, 83 quadrupole couplings of various elements lay typically 10% from the measured ones, and within 25% four times in five, though small ones can be far off."}, "notes": ["The gradients are for atoms at rest. Vzz is the tensor's principal value of largest size. A coupling is the size of eQVzz/h, for the isotope's tabulated quadrupole moment Q (Stone, IAEA, INDC(NDS)-0833, 2021). A site's number counts its element's sites in the structure's order."], "caution": "Some of these results are doubtful; see the notes after them.", "structure": {"cell": {"a": 5.497, "b": 9.583, "c": 9.819}, "sites": [["Ca", "2a", 0, 0, 0], ["Mg", "4g", 0, 0.3485, 0], ["Mg", "4i", 0, 0, 0.3515], ["Mg", "4j", 0.5, 0, 0.2002], ["Ga", "4h", 0, 0.2774, 0.5], ["Ga", "8k", 0.25, 0.25, 0.25]], "relaxed_in": "r²SCAN", "starting_structure": "a calculated one from the Alexandria database"}, "values": {"sites": {"Ca": {"Vzz_1e21_V_per_m2": -0.63, "asymmetry": 0.63, "isotope": "43Ca", "quadrupole_coupling_size_MHz": 0.622, "highest_NQR_line_MHz": 0.128}, "Mg1": {"Vzz_1e21_V_per_m2": -0.25, "asymmetry": 0.73, "isotope": "25Mg", "quadrupole_coupling_size_MHz": 1.19, "highest_NQR_line_MHz": 0.33}, "Mg2": {"Vzz_1e21_V_per_m2": -0.26, "asymmetry": 0.41, "isotope": "25Mg", "quadrupole_coupling_size_MHz": 1.26, "highest_NQR_line_MHz": 0.367}, "Mg3": {"Vzz_1e21_V_per_m2": 0.74, "asymmetry": 0.03, "isotope": "25Mg", "quadrupole_coupling_size_MHz": 3.55, "highest_NQR_line_MHz": 1.07}, "Ga1": {"Vzz_1e21_V_per_m2": 2.5, "asymmetry": 0.16, "Vzz_axis": "along c", "isotope": "69Ga", "quadrupole_coupling_size_MHz": 10.3, "highest_NQR_line_MHz": 5.18}, "Ga2": {"Vzz_1e21_V_per_m2": -3.27, "asymmetry": 0.47, "Vzz_axis": "at 76° to its shortest bond (to Ga)", "isotope": "69Ga", "quadrupole_coupling_size_MHz": 13.5, "highest_NQR_line_MHz": 7.0}}}, "ground_state": {"method": "r²SCAN", "program": "dft", "energy_above_hull_meV_per_atom": 83, "magnetic_order": "none"}, "notes_on_the_results": {"notes": ["At Ga1, a coarser mesh of k-points changes the gradient by 6%.", "At Ga2, a coarser mesh of k-points changes the gradient by 6%.", "By Löwdin's projections, Ga1's p orbital along the axis of Vzz holds 0.72 electrons, and the two across it 1.02 each on average; Ga2's p orbital along the axis of Vzz holds 1.16 electrons, and the two across it 0.84 each on average. These counts move charge from anions to cations, so they compare only between sites with like neighbours, and to about 0.03 electron. In our tests such counts followed large changes of a gradient, but not always those of about 10%.", "At Ca, Mg1, Mg2 and Mg3, a coarser mesh of k-points may change the gradient by up to a quarter, or by 0.04 × 10²¹ V/m² where it is small."]}, "run_times": {"this_property": ["r²SCAN single point with electric field gradients, 2 runs (13 atoms): 11 s (360 k-points) and 16 s (768 k-points) on 16 vCPUs (AMD EPYC).", "r²SCAN single point (13 atoms, 375 k-points): 13 s on 16 vCPUs (AMD EPYC).", "Together these used 11 vCPU-minutes."]}}